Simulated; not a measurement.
{"formula": "LiLa2CuO2S2", "space_group": "P-4m2", "property": "relaxed structure and formation energy", "method": {"name": "r²SCAN", "program": "dft", "known_error": "On compounds other than oxides and halides in our tests, it missed measured formation enthalpies by 0.06 eV per atom and volumes by 1.6% on average. Its competing phases and elements may have used any of our builds. Put on one zero, their energies agreed within 0.13 meV per atom in nine of ten, but about one magnetic run in fifty ended in another state."}, "notes": ["A learned potential took the relaxation's first steps, and DFT finished it. No distortion of lower symmetry was looked for, except any that an order of spins or orbitals brings, so the crystal may be unstable against one.", "The hull is built from a list of measured and predicted phases of these elements, in the same method. Most of those were relaxed by a learned potential and then loosely by DFT, which in a few left the potential's cell as it was.", "In our tests the cohesive energies of 22 transition metals missed by 0.4 eV per atom on average, and a compound carries its elements' errors in proportion.", "A label such as O1 counts that element's sites, in the structure's order.", "Our list of phases has no other structure of this formula, so none was compared.", "r²SCAN binds monovalent Cu in oxides too weakly against divalent Cu and the metal, by about 0.1 eV for each Cu atom in our test against measurement. So it makes Cu₂O unstable against CuO and Cu, though the real one is stable.", "r²SCAN puts Cu's and Ag's filled d levels too high, so such a compound's gap is typically 0.6 to 1.1 eV too narrow, and can close."], "structure": {"cell": {"a": 3.998, "c": 8.562}, "sites": [["Li", "1a", 0, 0, 0], ["La", "2g", 0, 0.5, 0.3531], ["Cu", "1b", 0.5, 0.5, 0], ["O", "1c", 0.5, 0.5, 0.5], ["O", "1d", 0, 0, 0.5], ["S", "2g", 0, 0.5, 0.8434]], "relaxed_in": "r²SCAN", "before_relaxation": {"source": "a calculated one from the Open Quantum Materials Database", "space_group": "P-4m2", "cell": {"a": 3.989, "c": 8.571}, "sites": [["Li", "1a", 0, 0, 0], ["La", "2g", 0, 0.5, 0.3534], ["Cu", "1b", 0.5, 0.5, 0], ["O", "1c", 0.5, 0.5, 0.5], ["O", "1d", 0, 0, 0.5], ["S", "2g", 0, 0.5, 0.8408]]}}, "values": {"formation_energy_eV_per_atom": -2.509, "energy_above_hull_meV_per_atom": 0, "cohesive_energy_eV_per_atom": 5.62, "band_gap_eV": 2.42, "gap_is_direct": true, "least_direct_gap_eV": 2.42, "density_g_per_cm3": 5.39, "volume_Å3_per_atom": 17.11, "magnetic_order": "none", "dimensions_of_bonding": 3, "is_polar": false, "nearest_neighbours_Å": {"La–O": 2.36, "Cu–S": 2.41, "Li–S": 2.41}, "neighbours": {"Li": "4 S at 2.41 Å and 4 Cu at 2.83 Å [LiS₄ tetrahedron]", "La": "4 O at 2.36 Å and 4 S at 3.29 Å", "Cu": "4 S at 2.41 Å and 4 Li at 2.83 Å [CuS₄ tetrahedron]", "O1": "4 La at 2.36 Å", "O2": "4 La at 2.36 Å", "S": "2 Li at 2.41 Å, 2 Cu at 2.41 Å and 4 La at 3.29 Å"}, "shortest_distances_of_other_pairs_Å": {"Li–La": 3.62, "La–Cu": 3.62, "La–La": 3.78, "Li–Li": 4.0, "Cu–Cu": 4.0}, "lowest_mixture_of_other_formulas": [{"formula": "LaCuOS", "space_group": "P4/nmm", "share_of_atoms": 0.5, "formation_energy_eV_per_atom": -2.268, "structure_is_from": "the Materials Project"}, {"formula": "LiLaOS", "space_group": "P4/nmm", "share_of_atoms": 0.5, "formation_energy_eV_per_atom": -2.73, "structure_is_from": "the Materials Project"}], "energy_above_that_mixture_meV_per_atom": -11}, "notes_on_the_results": {"notes": ["Through its 4 S, Li shares edges with 4 La and 4 Cu, and corners with 4 Li (Li–S–Li 112°) and 8 La. Through its 4 O and 4 S, La shares faces with 4 La, edges with 2 Li, 4 La and 2 Cu, and corners with 4 Li, 4 La and 4 Cu. Through its 4 S, Cu shares edges with 4 Li and 4 La, and corners with 8 La and 4 Cu (Cu–S–Cu 112°).", "The formation energy is relative to bcc Li, double hcp La, fcc Cu, O₂ molecules and orthorhombic S₈.", "No moments survive from a start with parallel spins.", "The band gap is direct, at Γ."]}, "run_times": {"relaxation_and_ground_state": ["The learned potential PET-MAD, first guess at the structure, which DFT may not use (8 atoms): 16 s on 4 vCPUs (Intel Xeon).", "r²SCAN single point, 2 runs (8 atoms): 5 s (64 k-points, spin-polarised) and 20 s (294 k-points) on 4 vCPUs (AMD EPYC).", "r²SCAN relaxation (8 atoms, 64 k-points, 6 steps): 8 s on 4 vCPUs (AMD EPYC).", "r²SCAN single point with band energies, 2 runs (8 atoms, 64 k-points): 4 s (bands at 3 k-points) and 20 s (bands at 63 k-points) on 4 vCPUs (AMD EPYC).", "Together these used 4.9 vCPU-minutes."]}}